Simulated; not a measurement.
{"formula": "Ga2TeS4", "space_group": "I4/m", "property": "relaxed structure and formation energy", "method": {"name": "r²SCAN+rVV10", "program": "dft", "known_error": "On compounds with a large volume per atom in our tests, it missed measured formation enthalpies by 0.06 eV per atom and volumes by 1.7% on average. Its competing phases and elements may have used any of our builds. Put on one zero, their energies agreed within 0.13 meV per atom in nine of ten, but about one magnetic run in fifty ended in another state."}, "notes": ["A learned potential took the relaxation's first steps, and DFT finished it. No distortion of lower symmetry was looked for, except any that an order of spins or orbitals brings, so the crystal may be unstable against one.", "The values with spin–orbit coupling rest on a further run, with no atom moved. All the others leave it out.", "The hull is built from a list of measured and predicted phases of these elements, in the same method. Most of those were relaxed by a learned potential and then loosely by DFT, which in a few left the potential's cell as it was.", "The formation energy is relative to α-Ga, trigonal Te and orthorhombic S₈.", "Our list of phases has no other structure of this formula, so none was compared.", "The gap in r²SCAN+rVV10 is typically 20 to 30% too narrow, by our tests."], "values": {"formation_energy_eV_per_atom": -0.575, "energy_above_hull_meV_per_atom": 8, "cohesive_energy_eV_per_atom": 3.56, "band_gap_eV": 2.03, "gap_is_direct": false, "least_direct_gap_eV": 2.43, "density_g_per_cm3": 4.07, "volume_Å3_per_atom": 23.02, "magnetic_order": "none", "formation_energy_with_spin_orbit_eV_per_atom": -0.575, "band_gap_with_spin_orbit_eV": 2.03, "least_direct_gap_with_spin_orbit_eV": 2.31, "dimensions_of_bonding": 3, "is_polar": false, "nearest_neighbours_Å": {"Ga–S": 2.3, "Te–S": 2.7}, "neighbours": {"Ga": "4 S at 2.30 Å [GaS₄ tetrahedron, angles 96 to 117°]", "Te": "4 S at 2.70 Å [TeS₄ square]", "S": "2 Ga at 2.30 Å (84° apart) and 1 Te at 2.70 Å"}, "shortest_distances_of_other_pairs_Å": {"Ga–Ga": 3.07}, "lowest_mixture_of_other_formulas": [{"formula": "Ga2S3", "space_group": "Cc", "share_of_atoms": 0.714, "formation_energy_eV_per_atom": -0.816, "structure_is_from": "the Materials Project"}, {"formula": "S", "share_of_atoms": 0.143}, {"formula": "Te", "share_of_atoms": 0.143}], "energy_above_that_mixture_meV_per_atom": 8}, "structure": {"cell": {"a": 7.246, "c": 6.138}, "sites": [["Ga", "4d", 0, 0.5, 0.25], ["Te", "2a", 0, 0, 0], ["S", "8h", 0.1662, 0.333, 0]], "relaxed_in": "r²SCAN+rVV10", "before_relaxation": {"source": "a calculated one from the Alexandria database", "space_group": "I4/m", "cell": {"a": 7.524, "c": 6.227}, "sites": [["Ga", "4d", 0, 0.5, 0.25], ["Te", "2a", 0, 0, 0], ["S", "8h", 0.15, 0.3275, 0]]}}, "notes_on_the_results": {"notes": ["Through its 4 S, Ga shares edges with 2 Ga, and corners with 4 Te. Through its 4 S, Te shares corners with 8 Ga.", "The relaxed crystal is itself among the listed phases, one from Alexandria.", "No moments survive from a start with parallel spins.", "The band gap is indirect, from a point near k = (0, 0, 0.52) to a point near k = (0.27, 0.17, 0). The least direct gap lies at a point near k = (0.04, 0.08, 0.55). Here k is in the reciprocal axes of the conventional cell."]}, "run_times": {"relaxation_and_ground_state": ["The learned potential PET-MAD, first guess at the structure, which DFT may not use (7 atoms): 11 s on 4 vCPUs (AMD EPYC).", "r²SCAN+rVV10 single point, 3 runs (7 atoms): from 6 s (45 k-points) to 7 s (256 k-points) on 4 vCPUs (AMD EPYC), summing to 20 s.", "r²SCAN+rVV10 relaxation (7 atoms, 63 k-points, 6 steps): 13 s on 4 vCPUs (AMD EPYC).", "r²SCAN+rVV10 single point with band energies, 4 runs (7 atoms, 4×4×4 k-mesh): from 7 s (bands at 34 k-points) to 13 s (bands at 47 k-points) on 4 vCPUs (AMD EPYC), summing to 39 s.", "r²SCAN+rVV10+SOC single point with band energies (7 atoms, 45 k-points, bands at 11 k-points): 13 s on 4 vCPUs (AMD EPYC).", "Together these used 6.4 vCPU-minutes."]}}